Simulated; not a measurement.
{"material": "amorphous La₆₆Ti₂₁Zr₁₃ oxide", "family": "amorphous high-κ oxides", "design": {"base": "La", "second": "Ti", "second_percent": 21, "third": "Zr", "third_percent": 13, "fourth": null, "fourth_percent": 0, "nitrogen": 0}, "nominal_atomic_percent": {"La": 24.72, "O": 62.55, "Ti": 7.87, "Zr": 4.87}, "method": "The learned potential PET-MAD-S 1.6 cooled 6 melts of about 102 atoms (starting temperature 3200 to 4300 K) at 70 to 95 K/ps, with its pressure corrected to DFT's, to 45% of their starting temperature, and then to 300 K in a few ps. r²SCAN+rVV10 then relaxed each glass's atoms and volume at 0 K. Springs kept the hot anions from pairing. So fast a quench leaves more disorder than a real glass has, and the composition may really crystallise or unmix. VASP then calculated the cells in r²SCAN+rVV10 at one k-point, without spin. A cell counts as relaxed if no force is over 0.15 eV/Å. A learned potential proposes how the ions follow a strain or a field, and directions in which it slides are pinned. That can leave one cell's modulus a fifth too high. The moduli are Voigt's averages, an upper bound. Neighbours are counted within 1.32 times the cation's usual distance to its three nearest anions, and their means are over the cations. The mean bond length averages each kind of bond's median. The formation energy is from the elements' crystals and molecules, whose runs had their own cutoff and k-meshes, with no correction. The electrons' responses are plain r²SCAN's. The spectrum is of independent electrons on a finer mesh, with the empty bands raised by HSE06's shift. Tauc's line is fitted where α is 30,000 to 200,000 per cm, and no gap is given where it ends well below the cells' lowest transitions. The index is at 633 nm, from ε∞ in a finite field, with that spectrum's dispersion.", "check_against_measurements": {"summary": "Against measurements on dense films and bulk glasses of oxides and oxynitrides, this method's mean error, and its root-mean-square error in a change, were: density 1% low and 5% (45 cases); Young's modulus 18% low and 21% (29 cases); index 1% high and 3% (34 cases); dielectric constant κ 3% low and 37% (76 cases); Tauc gap 13% low and 23% (31 cases, and 1 with no value). Over amorphous materials of all sorts, they were 1% high and 2% for 50 bond lengths, and 1% high and 13% for 53 coordination numbers. No formation energy or thermal conductivity was compared.", "properties": {"density": {"bar": "met", "least_change_taken_as_resolved": "12%"}, "Young's modulus": {"bar": "missed, with an error in a change of 21% (23% among films), against a bar of 11% and 64% for predicting no change", "least_change_taken_as_resolved": "26%"}, "refractive index": {"bar": "missed, with an error in a change of 4.1% among films, against a bar of 3.5% and 19% for predicting no change", "least_change_taken_as_resolved": "7%"}, "dielectric constant κ": {"bar": "missed, with an error in a change of 37% (45% among films), against a bar of 15% and 90% for predicting no change", "least_change_taken_as_resolved": "57%"}, "Tauc gap": {"bar": "missed, with an error in a change of 23%, against a bar of 9% and 39% for predicting no change", "least_change_taken_as_resolved": "26%"}, "mean bond length": {"bar": "missed, with an error in a change of 2.7% among films, against a bar of 2% and 22% for predicting no change", "least_change_taken_as_resolved": "4%"}, "mean coordination number": {"bar": "missed, with an error in a change of 13% (15% among films), against a bar of 10% and 69% for predicting no change", "least_change_taken_as_resolved": "17%"}}}, "known_limit": "In the comparison with measurements, five of nine films with much La or Zr had a calculated κ of 1.6 to 1.8 times the measured one, though two of LaLuO₃ had a third too little. So a rise in κ that comes from adding either may not be real.", "density_g_per_cm3": {"mean": 5.848, "standard_error": 0.046, "cells": 6}, "youngs_modulus_gpa": {"mean": 96.893, "standard_error": 5.079, "cells": 6}, "refractive_index": {"mean": 2.121, "standard_error": 0.012, "cells": 4}, "static_dielectric_constant": {"mean": 25.549, "standard_error": 1.002, "cells": 4}, "tauc_gap_ev": {"mean": 4.744, "standard_error": 0.048, "cells": 4}, "mean_coordination": {"mean": 6.579, "standard_error": 0.072, "cells": 6}, "mean_bond_length_angstrom": {"mean": 2.339, "standard_error": 0.006, "cells": 6}, "formation_energy_ev_per_atom": {"mean": -3.681, "standard_error": 0.004, "cells": 6}, "reuss_lower_bound_on_youngs_modulus_gpa": 88.788, "neighbours": {"La": {"O": {"number": 7.133, "median_distance_angstrom": 2.481}}, "O": {"La": {"number": 2.808, "median_distance_angstrom": 2.481}, "Ti": {"number": 0.635, "median_distance_angstrom": 1.886}, "Zr": {"number": 0.493, "median_distance_angstrom": 2.112}}, "Ti": {"O": {"number": 5.042, "median_distance_angstrom": 1.886}}, "Zr": {"O": {"number": 6.267, "median_distance_angstrom": 2.112}}}, "spectrum": {"note": "Near and below the gap it includes the defect states that so fast a quench leaves.", "photon_energy_ev": [3.7, 4.2, 4.7, 5.2, 5.7, 6.2, 6.7, 7.2, 7.7], "epsilon_2": [0.0, 0.0, 0.018, 0.397, 1.577, 2.656, 3.795, 5.098, 5.333]}, "notes_on_the_results": {"remarks": ["HSE06's highest filled and lowest empty levels at Γ, which may be a defect's, lie 4.54, 4.79, 4.59, 4.85 eV apart in the cells. It puts the six levels on each side of the gap 1.18 eV further apart, on average, than r²SCAN does.", "Tauc's line is fitted to the cells' mean r²SCAN spectrum of independent electrons, raised by that much, where α is 30,000 to 200,000 cm⁻¹. α first reaches 10,000 cm⁻¹ at 4.95 eV and 100,000 cm⁻¹ at 5.45 eV.", "The cells' own indices are 2.104, 2.120, 2.156, 2.103, and those cells' mean density is 5.804 g/cm³."]}, "run_times": ["melt and quench on the learned potential PET-MAD-S 1.6 (with VASP's single points, to correct its pressure), 6 runs (99 to 104 atoms): 6,145 to 9,306 s each on 4 vCPUs (AMD EPYC, Intel Xeon).", "r²SCAN+rVV10 relaxation in VASP, 6 runs (99 to 104 atoms): 359 to 1,477 s each on 16 vCPUs (AMD EPYC, Intel Xeon).", "r²SCAN response to a field in VASP, 4 runs (99 to 104 atoms): 2,398 to 4,145 s each on 16 vCPUs (AMD EPYC, Intel Xeon).", "r²SCAN+rVV10 force constants in VASP, 4 runs (99 to 104 atoms): 1,089 to 3,893 s each on 16 vCPUs (AMD EPYC, Intel Xeon).", "r²SCAN+rVV10 elastic constants in VASP, 6 runs (99 to 104 atoms): 1,371 to 5,743 s each on 16 vCPUs (AMD EPYC, Intel Xeon).", "HSE06 levels in VASP, 4 runs (99 to 104 atoms): 401 to 632 s each on 16 vCPUs (AMD EPYC, Intel Xeon).", "r²SCAN optical spectrum in VASP, 4 runs (99 to 104 atoms): 1,191 to 1,740 s each on 16 vCPUs (AMD EPYC, Intel Xeon)."]}